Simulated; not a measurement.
{"formula": "Ti3Te", "space_group": "P2_1/m", "property": "magnetic ground state among collinear orders", "method": {"name": "r²SCAN", "program": "dft", "known_error": "On metals with no moment on V to Ni or in an f shell in our tests, it told rightly whether a magnet has a net moment or is an antiferromagnet in 4 of 7, gave moments to 7 of 18 that have no magnetic order, and made weak magnets' moments several times too large. Its competing phases and elements may have used any of our builds. Put on one zero, their energies agreed within 0.13 meV per atom in nine of ten, but about one magnetic run in fifty ended in another state."}, "notes": ["The moments are spins alone, and a site's is that within a sphere whose radius is about 0.4 of its atom's shortest bond.", "A label such as Ti1 counts that element's sites, in the structure's order.", "The values with spin–orbit coupling rest on a further run, with no atom moved and the spins started along c. All the others leave it out."], "caution": "Some of these results are doubtful; see the notes after them.", "structure": {"cell": {"a": 6.202, "b": 3.605, "c": 7.113, "beta": 109.85}, "sites": [["Ti", "2e", 0.0632, 0.25, 0.3805], ["Ti", "2e", 0.2975, 0.25, 0.8815], ["Ti", "2e", 0.6024, 0.25, 0.3852], ["Te", "2e", 0.7411, 0.25, 0.825]], "relaxed_in": "r²SCAN", "starting_structure": "a calculated one from the Alexandria database"}, "values": {"magnetic_order": "antiferromagnetic", "kind_of_order_is_decided_in_this_method": true, "net_moment_μB_per_formula_unit": 0.0, "site_moments_μB": {"Ti1": [0.47, -0.47], "Ti2": [0.47, -0.47], "Ti3": [0.14, -0.14]}, "with_spin_orbit": {"sizes_of_spin_moments_μB": {"Ti": {"from": 0.15, "to": 0.48}}}, "without_it_on_the_same_k_points": {"sizes_of_spin_moments_μB": {"Ti": {"from": 0.15, "to": 0.48}}}, "list_of_orders": [{"order": "the ground state's order (spins opposed in all of the Ti1–Ti1 pairs at 2.73 Å and all of the Ti1–Ti2 pairs at 5.56 Å)", "energy_meV_per_magnetic_atom": -4.4}, {"order": "spins opposed in half of the Ti1–Ti1 pairs at 2.73 Å (0.3 μB on only 2/3 of the Ti)", "energy_meV_per_magnetic_atom": -0.7}, {"order": "no moments", "energy_meV_per_magnetic_atom": 0}]}, "ground_state": {"method": "r²SCAN", "program": "dft", "energy_above_hull_meV_per_atom": 67}, "notes_on_the_results": {"notes": ["By their coarse meshes of k-points, the list's energies can be several meV off.", "Another structure of this formula, one built by analogy with a form of Zr₃Te, in space group I-4, lies 43 meV per atom below the crystal.", "Spins are opposed in all of the Ti1–Ti1 pairs at 2.77 Å and in none of the Ti1–Ti2 pairs at 2.98 Å. The spins form alternating (1 0 −1) layers, 1.4 to 4.0 Å apart. The pairs that Te bridges at over 140° are Ti–Te–Ti at 5.59 Å (160°), all opposed; and Ti–Te–Ti at 6.20 Å (166°), all parallel. Only some starts reach its moments, and DFT often gives such a metal moments that the real one lacks, so this one's may not be real.", "This is the lowest state found from 11 collinear starts. The list's distances and energies, per magnetic atom, are from rougher runs with fewer k-points, on the structure relaxed from parallel spins. With the two compared states relaxed and with the full k-points, this state lies 6.4 meV per magnetic atom below the state without moments. The atoms that count as magnetic here are 2/3 of the Ti."]}}